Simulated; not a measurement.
{"formula": "LaZnGeBr", "space_group": "R-3m", "property": "effective masses", "method": {"name": "r²SCAN+rVV10 without spin–orbit coupling or phonons, as the bare bands' conductivity masses, averaged over each edge's carriers at 300 K", "program": "The DFT code and BoltzTraP2 26.3.1", "known_error": "In our tests against HSE06 with spin–orbit coupling, r²SCAN's mean masses were 8% off for the electrons of 12 semiconductors and 13% off for the holes of nine, which were mostly too light."}, "notes": ["A carrier's mass is the harmonic mean over directions.", "The distance to the next band is the least at one k-point, among the states within 0.1 eV of the edge.", "Spin–orbit coupling splits a degenerate valence top, and can make the holes' density-of-states mass lighter.", "Coordinates of k are in the reciprocal axes of the conventional cell."], "caution": "The crystal's structure or ground state is in some doubt; see the notes after the results.", "structure": {"cell": {"a": 4.293, "c": 40.071}, "sites": [["La", "6c", 0, 0, 0.0828], ["Zn", "6c", 0, 0, 0.3091], ["Ge", "6c", 0, 0, 0.3741], ["Br", "6c", 0, 0, 0.2044]], "relaxed_in": "r²SCAN+rVV10", "starting_structure": "a calculated one from the Alexandria database"}, "values": {"electron_mass_mₑ": 0.6, "electron_masses_by_direction_mₑ": {"in the ab plane": 0.56, "along c": 0.72}, "electron_density_of_states_mass_mₑ": 1.4, "effective_density_of_conduction_states_at_300_K_per_cm3": 4.1e+19, "conduction_bottom_at": "zone-boundary point k = (0.5, 0, 0.5)", "distance_to_the_next_conduction_band_eV": 0.61, "hole_mass_mₑ": 1.6, "hole_masses_by_direction_mₑ": {"in the ab plane": 1.1, "along c": 22}, "hole_density_of_states_mass_mₑ": 2.9, "effective_density_of_valence_states_at_300_K_per_cm3": 1.2e+20, "valence_top_at": "Γ", "distance_to_the_next_valence_band_eV": 0.0}, "ground_state": {"method": "r²SCAN+rVV10", "program": "dft", "energy_above_hull_meV_per_atom": 53, "magnetic_order": "none"}, "notes_on_the_results": {"notes": ["Two bands meet at the valence top, to within 5 meV.", "The remaining notes are on the crystal's structure and ground state.", "At its size, the gap in r²SCAN+rVV10 is typically 20 to 40% too narrow, by our tests, and can be under half the real one."]}, "run_times": {"this_property": ["r²SCAN+rVV10 single point with band energies (8 atoms, 98 k-points, bands at 30 k-points): 17 s on 4 vCPUs (Intel Xeon).", "r²SCAN+rVV10 single point with band energies, 5 runs (8 atoms, 98 k-points): from 11 s to 18 s (both of those: bands at 320 k-points) on 16 vCPUs (Intel Xeon), summing to 71 s.", "BoltzTraP2, band interpolation and Boltzmann transport (8 atoms, 4 bands, 672 irreducible k-points): 19 s on 4 vCPUs (AMD EPYC).", "Together these used 21 vCPU-minutes."]}}